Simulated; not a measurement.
{"formula": "Ba2CaMnV2F14", "space_group": "C2/c", "property": "magnetic ground state among collinear orders", "method": {"name": "r²SCAN+U (U = 1.7 eV on Mn and 1 eV on V)", "program": "dft", "known_error": "On oxides and halides with a U in our tests, it told rightly whether a magnet has a net moment or is an antiferromagnet in 158 of 184, missed measured ordered moments by 0.3 μB on average, and gave an order to 10 of 11 that really have none. Its competing phases and elements may have used any of our builds. Put on one zero, their energies agreed within 0.13 meV per atom in nine of ten, but about one magnetic run in fifty ended in another state."}, "notes": ["The moments are spins alone, and a site's is that within a sphere whose radius is about 0.4 of its atom's shortest bond.", "In our tests on five chlorides and bromides, the gap in r²SCAN with a U was up to 1.5 eV too narrow. We have tested no fluoride, whose gap may be several eV too narrow."], "caution": "Some of these results are doubtful; see the notes after them.", "values": {"magnetic_order": "antiferromagnetic", "kind_of_order_is_decided_in_this_method": true, "net_moment_μB_per_formula_unit": 0.0, "site_moments_μB": {"Mn": [4.2, -4.2], "V": [1.51, -1.51]}, "list_of_orders": [{"order": "the ground state's order (spins opposed in half of the Mn–V pairs at 3.70 Å, all of the V–V pairs at 4.95 Å and half of the Mn–V pairs at 5.48 Å)", "energy_meV_per_magnetic_atom": -3.9}, {"order": "spins opposed in half of the Mn–V pairs at 3.70 Å, none of the V–V pairs at 4.95 Å and half of the Mn–V pairs at 5.48 Å", "energy_meV_per_magnetic_atom": -3.8}, {"order": "spins opposed in all of the Mn–V pairs at 3.70 Å, all of the V–V pairs at 4.95 Å and none of the Mn–V pairs at 5.48 Å", "energy_meV_per_magnetic_atom": -1.4}, {"order": "Mn opposed to V (spins opposed in all of the Mn–V pairs at 3.70 Å, none of the V–V pairs at 4.95 Å and all of the Mn–V pairs at 5.48 Å)", "energy_meV_per_magnetic_atom": -1.3}, {"order": "parallel spins", "energy_meV_per_magnetic_atom": 0}]}, "structure": {"cell": {"a": 13.743, "b": 5.392, "c": 15.009, "beta": 91.88}, "sites": [["Ba", "8f", 0.1908, 0.4579, 0.1221], ["Ca", "4e", 0, 0.9458, 0.25], ["Mn", "4a", 0, 0, 0], ["V", "8f", 0.1207, 0.4983, 0.876], ["F", "8f", 0.009, 0.4003, 0.6562], ["F", "8f", 0.0567, 0.0968, 0.1235], ["F", "8f", 0.0867, 0.3182, 0.4855], ["F", "8f", 0.1253, 0.2223, 0.2981], ["F", "8f", 0.1292, 0.2045, 0.9522], ["F", "8f", 0.1611, 0.2806, 0.7754], ["F", "8f", 0.2476, 0.0528, 0.5881]], "relaxed_in": "r²SCAN+U (U = 1.7 eV on Mn and 1 eV on V)", "starting_structure": "a calculated one from the Materials Project"}, "ground_state": {"method": "r²SCAN+U", "program": "dft", "energy_above_hull_meV_per_atom": 0}, "notes_on_the_results": {"notes": ["By their coarse meshes of k-points, the list's energies can be several meV off.", "Spins are opposed in half of the Mn–V pairs at 3.70 Å and in all of the V–V pairs at 4.95 Å.", "This is the lowest state found from 19 collinear starts. The list's distances and energies, per Mn or V atom, are from rougher runs with fewer k-points, on the structure relaxed from parallel spins. With the full k-points, and relaxed only where that promised a gain, this state lies 3.9 meV per Mn or V atom below parallel spins. Relaxing this order promised next to no gain, so its structure is the one to which the parallel start relaxed. The list leaves out further states, from −1.4 up.", "The electrons with a U may settle in several states, and this is the lowest that a search found in this cell."]}}